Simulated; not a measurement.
{"formula": "Rb2Cd2PdBr8", "space_group": "C2/m", "property": "orbital make-up of the electronic states", "method": {"name": "r²SCAN+rVV10, with Löwdin's projections of the states", "program": "our DFT code", "known_error": "In our tests on 61 crystals, our DFT code and VASP agreed within 0.05 eV on a centre and 1 point on a share nine times in ten, but another choice of orbitals often changes a share by 10 to 60% of itself, and typically moves a centre by 0.1 eV, or by 0.3 for an early metal's d and 0.7 for a metal's p."}, "notes": ["Our DFT code projects the states on free atoms' orbitals, made orthogonal by Löwdin's method, and our own script averages over energy, so counts and shares are approximate.", "A shell's centre is the mean energy of the middle 80% of its filled states, over all its element's atoms, and its marks are the means around their 10% and 90% points. Its count includes its share of the bonds, so a formally empty shell has one too.", "In our tests against measurement (in arXiv:1505.05245 and arXiv:2007.11150), r²SCAN put the d states of Zn and Cd 1.6 to 3.2 eV too high.", "Energies are from the valence-band top, and states are counted down to −12 eV, or −17 for Rb 4p, Cd 4d and Br 4p. A shell may have gaps between its marks, so its centre is a mean and needn't be a level. Weight in a distant band can pull a mark far out, and the centre too.", "The shares of the highest filled and the lowest empty state are means over any states that are degenerate with them. Those within 0.3 eV can differ, since a flatter band nearby can outweigh that state.", "The rest of the states lies in shells that aren't named, such as most elements' outer s, or in no orbital, as between the atoms. Most metals' empty p shells aren't projected on, so their neighbours' counts and shares take in part of that weight.", "These states are calculated without spin–orbit coupling, which would split Br 4p and Rb 4p.", "The remaining notes are on the crystal's structure and ground state.", "In our tests on compounds of Rh, Ir, Pd, Pt or Au with oxygen or a halogen, the gap in r²SCAN+rVV10 was typically 30 to 50% narrower than HSE06's, which may itself be too wide."], "structure": {"cell": {"a": 12.174, "b": 7.009, "c": 9.574, "beta": 107}, "sites": [["Rb", "4i", 0.3905, 0, 0.1747], ["Cd", "4i", 0.1293, 0, 0.4064], ["Pd", "2a", 0, 0, 0], ["Br", "4i", 0.0957, 0, 0.6878], ["Br", "4i", 0.3496, 0, 0.5071], ["Br", "8j", 0.1279, 0.2402, 0.1485]], "relaxed_in": "r²SCAN+rVV10", "starting_structure": "a calculated one from the Open Quantum Materials Database"}, "values": {"filled_shells": {"Rb 4p": {"electrons_per_atom": 6.0, "centre_eV": -9.56, "lower_mark_eV": -9.6, "upper_mark_eV": -9.5}, "Cd 4d": {"electrons_per_atom": 10.0, "centre_eV": -7.67, "lower_mark_eV": -7.8, "upper_mark_eV": -7.6}, "Pd 4d": {"electrons_per_atom": 8.9, "centre_eV": -1.48, "lower_mark_eV": -4.0, "upper_mark_eV": -0.1}, "Br 4p": {"electrons_per_atom": 5.5, "centre_eV": -1.92, "lower_mark_eV": -3.8, "upper_mark_eV": -0.6}}, "shares_within_0.3_eV_of_the_valence_band_top_percent": {"Pd 4d": 53, "Br 4p": 43, "the rest": 3}, "shares_within_0.3_eV_of_the_conduction_band_bottom_percent": {"Br 4p": 54, "Pd 4d": 41, "the rest": 6}, "shares_of_the_highest_filled_state_percent": {"Pd 4d": 51, "Br 4p": 42, "Cd 4d": 1, "the rest": 5}, "shares_of_the_lowest_empty_state_percent": {"Br 4p": 52, "Pd 4d": 41, "the rest": 7}}, "ground_state": {"method": "r²SCAN+rVV10", "program": "our DFT code", "energy_above_hull_meV_per_atom": 36, "magnetic_order": "none"}, "notes_on_the_results": {"notes": ["The highest energy at which Rb 4p holds most of the states is −9.48 eV, and the next band begins 1.55 eV above that."]}, "run_times": {"this_property": ["Our DFT code, r²SCAN+rVV10 single point with density of states (13 atoms, 75 k-points, 600-point k-mesh for the density of states): 19 s on 16 vCPUs (AMD EPYC)."]}}